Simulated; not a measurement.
{"material": "Zn0.67Mg0.33O with Si on 4.17% of the cation sites and compensating vacancies on 4.17% of the cation sites, stress-free", "wanted": "its permittivity, stiffness and piezoelectric constants", "series": ["Zn0.67Mg0.33O with n Si on cation sites and n cation vacancies, in a cell of 48 formula units, stress-free: the number n changes", "Zn0.67Mg0.33O with 2 X on cation sites and 2 cation vacancies, in a cell of 48 formula units, stress-free: the element X changes"], "method": "Plane-wave PAW DFT in our DFT code, at 0 K, in a neutral periodic cell of 48 formula units, Zn28Mg16Si2O48, with a smooth cutoff centred at 570 eV (510 in HSE06). Structures were searched with the learned potential PET-MAD, and relaxed on the forces of r²SCAN+rVV10. The cations are in one fixed quasi-random arrangement. Vacancies and guest anions are on the lowest sites that a search of the stress-free phase found. The cell's a and c are relaxed, and it keeps its hexagonal shape. Values in r²SCAN, PBEsol, LDA and HSE06 are each relaxed again in that functional, on its own lattice. Gaps are between the last filled and the first empty level on four k-points that include Γ, after a search for lower electronic states. Optical permittivities and Born charges are by perturbation theory, on k-points that our DFT code refines. The ions' harmonic response, the stiffness and the Berry phases are by finite differences on a shifted 2×2×2 k-mesh, and in HSE06 on those four points.", "definitions": "Permittivities are relative and at fixed strain, stiffnesses are at fixed field, and piezoelectric constants are the proper ones. All are those of one domain, with no part from moving walls, hopping defects or a change of phase. Axis 3 is c, from a cation to the anion that it bonds along c, and the tensors are averaged about it. d33f = e33/C33 and e31f = e31 − e33·C13/C33 are a clamped film's, kt² = e33²/(e33² + ε₀·ε33·C33), and the sound speed is the longitudinal one at open circuit. The effective polar frequency is that at which one vibration with all the Born charges' strength would give the ions' part of the permittivity. The shifts are means along axis 3, for a field or a strain along it, and linearity is tested only there. Coordinations are Hoppe's effective ones.", "known_errors": ["Mean errors of r²SCAN+rVV10 against measurements at room temperature, with marks that were set beforehand: undoped wurtzites' stiffness, 5% on 15 values (mark 10%); undoped wurtzites' piezoelectric constants, 17% on 6 values (mark 20%); undoped wurtzites' static permittivity, 8% on 5 values (mark 15%); d33 in wurtzite alloys other than AlScN, 57% on 4 values (mark 30%), which misses; their gain in d33, 37% on 6 changes with doping (mark 50%); wurtzites' optical permittivity, 12% on 11 values (mark 10%) and 37% on 5 changes with doping (mark 50%), which misses.", "For ZnO and its alloys alone, the sizes were off by these amounts: static permittivity +12 to +18% (2 values); constants e +9 to +43% (3 values); constants d +71 to +122% (2 values); stiffness −19 to +14% (5 values); optical permittivity +13 to +20% (7 values).", "Most alloys' measured values are films' or resonators', and laboratories differ by up to about half, so that error may not all be the method's. Strained films, GaN's piezoelectric constants and hosts other than AlN, GaN and ZnO weren't checked against measurements.", "Against denser k-meshes, in three alloys, the semilocal permittivities, stiffnesses and e33 moved by 0.2% at most, and the shears' e by under 2%.", "In 8 polar cells VASP, along our DFT code's patterns of shifts, differed on average by 12.6% in the ions' part of ε33, 1.2% in e33 and 0.3% in C33.", "In 12 nitride alloys, the standard deviation between two or three quasi-random arrangements was 0 to 8% in e33, 1 to 12% in d33f and 0 to 5% in ε33."], "phases": {"wurtzite": {"static_permittivity_33": {"r²SCAN+rVV10": 8.56, "r²SCAN": 8.65, "PBEsol": 9.33, "LDA": 8.81, "HSE06": 8.45}, "static_permittivity_11": {"r²SCAN+rVV10": 7.46, "r²SCAN": 7.55, "PBEsol": 8.19, "LDA": 7.76, "HSE06": 7.29}, "optical_permittivity_33": {"r²SCAN+rVV10": 3.57, "r²SCAN": 3.54, "PBEsol": 3.98, "LDA": 3.91, "HSE06": 3.27}, "optical_permittivity_11": {"r²SCAN+rVV10": 3.51, "r²SCAN": 3.48, "PBEsol": 3.91, "LDA": 3.84, "HSE06": 3.22}, "e33_C_per_m2": {"r²SCAN+rVV10": 1.51, "r²SCAN": 1.41, "PBEsol": 1.41, "LDA": 1.51, "HSE06": 1.29}, "e31_C_per_m2": {"r²SCAN+rVV10": -0.55, "r²SCAN": -0.53, "PBEsol": -0.53, "LDA": -0.56, "HSE06": -0.5}, "e15_C_per_m2": {"r²SCAN+rVV10": -0.44, "r²SCAN": -0.42, "PBEsol": -0.42, "LDA": -0.45, "HSE06": -0.38}, "d33_pm_per_V": {"r²SCAN+rVV10": 17.9, "r²SCAN": 15.8, "PBEsol": 16.7, "LDA": 17.3, "HSE06": 13.5}, "d31_pm_per_V": {"r²SCAN+rVV10": -7.4, "r²SCAN": -6.6, "PBEsol": -7.0, "LDA": -7.3, "HSE06": -5.7}, "d15_pm_per_V": {"r²SCAN+rVV10": -10.8, "r²SCAN": -10.0, "PBEsol": -10.9, "LDA": -11.3, "HSE06": -8.6}, "d33f_pm_per_V": {"r²SCAN+rVV10": 9.4, "r²SCAN": 8.66, "PBEsol": 9.0, "LDA": 9.02, "HSE06": 7.8}, "e31f_C_per_m2": {"r²SCAN+rVV10": -1.41, "r²SCAN": -1.29, "PBEsol": -1.29, "LDA": -1.42, "HSE06": -1.15}, "thickness_coupling_kt2_percent": {"r²SCAN+rVV10": 15.7, "r²SCAN": 13.7, "PBEsol": 13.3, "LDA": 14.9, "HSE06": 11.9}, "C33_GPa": {"r²SCAN+rVV10": 160, "r²SCAN": 163, "PBEsol": 156, "LDA": 167, "HSE06": 166}, "C11_GPa": {"r²SCAN+rVV10": 187, "r²SCAN": 185, "PBEsol": 176, "LDA": 190, "HSE06": 187}, "C12_GPa": {"r²SCAN+rVV10": 109, "r²SCAN": 104, "PBEsol": 100, "LDA": 111, "HSE06": 100}, "C13_GPa": {"r²SCAN+rVV10": 92, "r²SCAN": 88, "PBEsol": 85, "LDA": 95, "HSE06": 83}, "C44_GPa": {"r²SCAN+rVV10": 41, "r²SCAN": 42, "PBEsol": 39, "LDA": 40, "HSE06": 45}, "sound_speed_along_c_km_per_s": {"r²SCAN+rVV10": 6.47, "r²SCAN": 6.48, "PBEsol": 6.33, "LDA": 6.49, "HSE06": 6.49}, "gap_eV": {"r²SCAN+rVV10": 1.75, "r²SCAN": 1.76, "PBEsol": 1.18, "LDA": 1.3, "HSE06": 2.91}, "lattice_constants_A": {"r²SCAN+rVV10": [3.233, 5.123], "r²SCAN": [3.242, 5.144], "PBEsol": [3.241, 5.149], "LDA": [3.201, 5.085], "HSE06": [3.251, 5.158]}, "what_explains_them_in_r²SCAN+rVV10": {"c_over_a": 1.584, "mean_u": 0.3896, "least_and_most_buckling_of_a_column_A": [0.07, 0.78], "volume_per_cation_site_A3": 23.19, "density_g_per_cm3": 4.54, "by_element": {"Zn": {"coordination": 3.9, "bond_A": 1.967, "bader_charge_e": 1.28, "born_charge_11_33_e": [2.0, 2.05], "shift_against_O_pm_per_MV_per_cm": 0.34, "shift_against_O_pm_per_percent_of_strain": 1.41}, "Mg": {"coordination": 4.0, "bond_A": 1.96, "bader_charge_e": 1.74, "born_charge_11_33_e": [1.89, 1.98], "shift_against_O_pm_per_MV_per_cm": 0.34, "shift_against_O_pm_per_percent_of_strain": 1.51}, "Si": {"coordination": 3.9, "bond_A": 1.651, "bader_charge_e": 3.3, "born_charge_11_33_e": [3.15, 3.19], "shift_against_O_pm_per_MV_per_cm": 0.12, "shift_against_O_pm_per_percent_of_strain": 0.78}, "O": {"coordination": 3.6, "bond_A": 1.924, "bader_charge_e": -1.46, "born_charge_11_33_e": [-1.93, -1.99]}}, "largest_shear_stress_that_the_held_shape_leaves_GPa": 0.6, "vacancies'_and_guest_anions'_sites": [{"what": "cation vacancy", "bonded_sites": ["O", "O", "O", "O"], "nearest_dopant_A": 3.2, "nearest_vacancy_A": 4.5}, {"what": "cation vacancy", "bonded_sites": ["O", "O", "O", "O"], "nearest_dopant_A": 3.2, "nearest_vacancy_A": 4.5}], "effective_polar_frequency_11_33_per_cm": [426, 390], "ions'_part_of_the_permittivity_33": {"linear": 4.99, "between fields of ±1 MV/cm": 4.99}, "with_the_ions_clamped": {"e33_C_per_m2": -0.43, "C33_GPa": 293}, "ions'_part_of_e33_C_per_m2": {"linear": 1.93, "between strains of ±0.5%": 1.93}}}}, "changes": {"from": "ZnO with Mg on 33.3% of the cation sites, stress-free", "the wurtzite phase's static permittivity along c": {"r²SCAN+rVV10": 0.34, "r²SCAN": 0.33, "PBEsol": 0.31, "LDA": 0.32, "HSE06": 0.39, "methods_agree_on_the_sign": "yes"}, "the wurtzite phase's e33, in C/m²": {"r²SCAN+rVV10": 0.06, "r²SCAN": 0.02, "PBEsol": 0.03, "LDA": 0.06, "HSE06": -0.02, "methods_agree_on_the_sign": "no"}, "the wurtzite phase's d33 with its plane clamped, in pm/V": {"r²SCAN+rVV10": 2.05, "r²SCAN": 1.62, "PBEsol": 1.74, "LDA": 2.0, "HSE06": 1.15, "methods_agree_on_the_sign": "yes"}, "the wurtzite phase's thickness coupling kt², in %": {"r²SCAN+rVV10": 2.9, "r²SCAN": 2.0, "PBEsol": 2.1, "LDA": 3.0, "HSE06": 1.0, "methods_agree_on_the_sign": "yes"}, "the wurtzite phase's C33, in GPa": {"r²SCAN+rVV10": -37, "r²SCAN": -34, "PBEsol": -34, "LDA": -39, "HSE06": -32, "methods_agree_on_the_sign": "yes"}}, "r²SCAN+rVV10_structure_of_the_wurtzite_phase": {"cell_A": [[9.7, 0.0, 0.0], [0.0, 11.201, 0.0], [0.0, 0.0, 10.246]], "fractional_positions": {"Zn": "0.0000 0.9995 0.9962; 0.1705 0.2488 0.0018; 0.0020 0.1665 0.2551; 0.9990 0.9959 0.5028; 0.1663 0.2564 0.5000; 0.0060 0.1659 0.7516; 0.1683 0.4159 0.7498; 0.1653 0.9213 0.2554; 0.9914 0.6612 0.7441; 0.1658 0.9110 0.7483; 0.3316 0.1687 0.2565; 0.5024 0.4169 0.2625; 0.5019 0.2516 0.5012; 0.3359 0.5001 0.0014; 0.4965 0.7538 0.9962; 0.5006 0.9204 0.2529; 0.5044 0.7456 0.5004; 0.5026 0.9099 0.7470; 0.8322 0.2435 0.0050; 0.6705 0.1690 0.2550; 0.6671 0.9990 0.5025; 0.8389 0.2570 0.5002; 0.6644 0.1695 0.7525; 0.6558 0.4990 0.0013; 0.8346 0.9196 0.2519; 0.6802 0.5069 0.5033; 0.8244 0.7437 0.4968; 0.8317 0.9106 0.7459", "Mg": "0.1684 0.4203 0.2545; 0.9959 0.5010 0.9878; 0.1623 0.7480 0.9932; 0.1608 0.7447 0.5001; 0.3315 0.0004 0.9980; 0.4982 0.2522 0.0039; 0.3342 0.9965 0.5041; 0.3345 0.1657 0.7497; 0.5049 0.4203 0.7445; 0.3326 0.6668 0.2521; 0.3311 0.5009 0.5024; 0.3355 0.6670 0.7499; 0.6668 0.0004 0.9965; 0.8361 0.4213 0.2635; 0.8346 0.7507 0.9874; 0.6630 0.6658 0.2197", "Si": "0.9994 0.6708 0.2475; 0.8334 0.4131 0.7574", "O": "0.0008 0.0001 0.1905; 0.1646 0.2537 0.1936; 0.0001 0.1634 0.4477; 0.1803 0.4127 0.4374; 0.9997 0.0019 0.6950; 0.1684 0.2501 0.6949; 0.0003 0.1680 0.9437; 0.1646 0.4174 0.9487; 0.9978 0.5287 0.1933; 0.1438 0.7354 0.1920; 0.9991 0.6825 0.4040; 0.1674 0.9126 0.4442; 0.9776 0.4829 0.7295; 0.1623 0.7422 0.6914; 0.9981 0.6655 0.9388; 0.1663 0.9141 0.9438; 0.3293 0.0007 0.1910; 0.5007 0.2498 0.1961; 0.3355 0.1631 0.4478; 0.5053 0.4219 0.4559; 0.3309 0.9995 0.6952; 0.5000 0.2514 0.6953; 0.3354 0.1667 0.9420; 0.4980 0.4149 0.9363; 0.3360 0.5011 0.1939; 0.4890 0.7566 0.1941; 0.3283 0.6666 0.4406; 0.5013 0.9177 0.4432; 0.3328 0.5000 0.6950; 0.4905 0.7517 0.6862; 0.3298 0.6673 0.9433; 0.4993 0.9204 0.9416; 0.6702 0.0013 0.1892; 0.8395 0.2568 0.1938; 0.6719 0.1673 0.4475; 0.8324 0.4156 0.4464; 0.6694 0.0052 0.6957; 0.8391 0.2706 0.7089; 0.6648 0.1686 0.9451; 0.8271 0.4120 0.9230; 0.6702 0.4904 0.1935; 0.8629 0.7419 0.1897; 0.6659 0.6652 0.4199; 0.8324 0.9152 0.4401; 0.6941 0.4730 0.7019; 0.8443 0.7528 0.6803; 0.6671 0.6681 0.0059; 0.8327 0.9172 0.9415"}}, "run_times": ["one phase's search with PET-MAD, and its r²SCAN+rVV10 relaxations in our DFT code, 2 runs (94 atoms): 344 to 990 s each on 8 vCPUs (Intel Xeon).", "r²SCAN+rVV10 relaxations and responses to fields and strains, for 1 phase, in our DFT code (94 atoms): 9,260 s on 16 vCPUs (Intel Xeon).", "the phases relaxed again in r²SCAN, in our DFT code, with steps from PET-MAD (94 atoms): 84 s on 8 vCPUs (Intel Xeon).", "r²SCAN relaxations and responses to fields and strains, for 1 phase, in our DFT code (94 atoms): 3,585 s on 16 vCPUs (Intel Xeon 6975P-C).", "the phases relaxed again in PBEsol, in our DFT code, with steps from PET-MAD (94 atoms): 49 s on 8 vCPUs (Intel Xeon).", "PBEsol relaxations and responses to fields and strains, for 1 phase, in our DFT code (94 atoms): 2,808 s on 16 vCPUs (AMD EPYC).", "the phases relaxed again in LDA, in our DFT code, with steps from PET-MAD (94 atoms): 66 s on 8 vCPUs (AMD EPYC).", "LDA relaxations and responses to fields and strains, for 1 phase, in our DFT code (94 atoms): 2,968 s on 16 vCPUs (Intel Xeon 6975P-C).", "HSE06 relaxations and responses to fields and strains, for 1 phase, in our DFT code (94 atoms): 253 s on one H100."]}